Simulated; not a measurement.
{"formula": "Na2ReH9", "space_group": "Pnma", "property": "electric field gradients and quadrupole couplings", "method": {"name": "r²SCAN", "program": "dft", "known_error": "In our tests on 74 crystals, 83 quadrupole couplings of various elements lay typically 10% from the measured ones, and within 25% four times in five, though small ones can be far off."}, "notes": ["The gradients are for atoms at rest. Vzz is the tensor's principal value of largest size. A coupling is the size of eQVzz/h, for the isotope's tabulated quadrupole moment Q (Stone, IAEA, INDC(NDS)-0833, 2021). A site's number counts its element's sites in the structure's order. The gradients are calculated with harder PAW data than usual, which can change the gradients at elements other than Re by about a tenth.", "Spin–orbit coupling is left out, which can move the gradients at and beside Re. In our tests it moved some heavy elements' by next to nothing, and Bi's in Bi₂Se₃ by over half.", "Our tests had no ²H.", "The remaining notes are on the crystal's structure and ground state.", "The gap in r²SCAN is typically 20 to 30% too narrow, by our tests.", "With spin–orbit coupling a gap in r²SCAN is usually too narrow, so it needn't be nearer the real one than the gap without."], "values": {"sites": {"Na1": {"Vzz_1e21_V_per_m2": -0.35, "asymmetry": 0.38, "isotope": "23Na", "quadrupole_coupling_size_MHz": 0.877, "highest_NQR_line_MHz": 0.449}, "Na2": {"Vzz_1e21_V_per_m2": -0.35, "asymmetry": 0.61, "isotope": "23Na", "quadrupole_coupling_size_MHz": 0.881, "highest_NQR_line_MHz": 0.467}, "Re": {"Vzz_1e21_V_per_m2": 2.35, "asymmetry": 0.78, "Vzz_axis": "along b", "isotope": "187Re", "quadrupole_coupling_size_MHz": 110, "highest_NQR_line_MHz": 30.2}, "H1": {"Vzz_1e21_V_per_m2": 1.29, "asymmetry": 0.07, "isotope": "2H", "quadrupole_coupling_size_MHz": 0.089, "highest_NQR_line_MHz": 0.069}, "H2": {"Vzz_1e21_V_per_m2": 1.21, "asymmetry": 0.08, "isotope": "2H", "quadrupole_coupling_size_MHz": 0.084, "highest_NQR_line_MHz": 0.064}, "H3": {"Vzz_1e21_V_per_m2": 1.29, "asymmetry": 0.02, "isotope": "2H", "quadrupole_coupling_size_MHz": 0.089, "highest_NQR_line_MHz": 0.067}, "H4": {"Vzz_1e21_V_per_m2": 1.15, "asymmetry": 0.02, "isotope": "2H", "quadrupole_coupling_size_MHz": 0.08, "highest_NQR_line_MHz": 0.06}, "H5": {"Vzz_1e21_V_per_m2": 1.15, "asymmetry": 0.05, "isotope": "2H", "quadrupole_coupling_size_MHz": 0.08, "highest_NQR_line_MHz": 0.061}, "H6": {"Vzz_1e21_V_per_m2": 1.2, "asymmetry": 0.07, "isotope": "2H", "quadrupole_coupling_size_MHz": 0.083, "highest_NQR_line_MHz": 0.064}}}, "structure": {"cell": {"a": 8.674, "b": 5.123, "c": 9.882}, "sites": [["Na", "4c", 0.0416, 0.25, 0.161], ["Na", "4c", 0.126, 0.25, 0.5731], ["Re", "4c", 0.2506, 0.25, 0.8823], ["H", "4c", 0.0593, 0.25, 0.8791], ["H", "4c", 0.3434, 0.25, 0.0312], ["H", "4c", 0.344, 0.25, 0.7357], ["H", "8d", 0.1103, 0.5157, 0.3785], ["H", "8d", 0.1763, 0.0139, 0.9835], ["H", "8d", 0.1834, 0.0141, 0.7782]], "relaxed_in": "r²SCAN", "starting_structure": "a guess, made by putting other elements into another crystal's structure, and relaxing or resizing it with learned potentials"}, "ground_state": {"method": "r²SCAN", "program": "dft", "energy_above_hull_meV_per_atom": 0, "magnetic_order": "none"}, "notes_on_the_results": {"notes": ["By Löwdin's projections, Re's d orbitals hold 6.11 electrons, and dxy + dx²−y² − (dxz + dyz)/2 − dz² is +0.02, with z along the axis of Vzz. These counts move charge from anions to cations, so they compare only between sites with like neighbours, and to about 0.03 electron. A positive imbalance makes Vzz more positive, but uneven p orbitals, which aren't counted, often outweigh it."]}, "run_times": {"this_property": ["r²SCAN single point with electric field gradients (48 atoms, 90 k-points, 800 eV cutoff): 22 s on 16 vCPUs (Intel Xeon).", "r²SCAN single point (48 atoms, 90 k-points): 12 s on 16 vCPUs (Intel Xeon).", "Together these used 9.1 vCPU-minutes."]}}